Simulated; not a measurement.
{"property": "core-level binding energies and their shifts (XPS)", "surface": "bare Si₀.₅Ge₀.₅(100), with buckled dimers (p(2×2))", "species": "SF6 (sulfur hexafluoride), after a reaction on the surface. It is split into F3S (bonded to the surface's Ge), F (bonded to the surface's Ge) and 2 × F (bonded to the surface's Si). Within the adsorbate 3 S–F bonds opened.", "structure_from": "r²SCAN+rVV10 in our DFT code relaxed it, after a search with a learned potential. That search was for the whole adsorbate and met this product on the way, so other products may lie lower, and the barrier to it wasn't calculated. In that functional it lies at -7.37 eV from the clean slab and the free adsorbate.", "series": ["Core levels of the products of the adsorption of fluorinating gases on bare Si₀.₅Ge₀.₅(100), with buckled dimers (p(2×2)), changing the gas", "Core levels of the products of the adsorption of the compounds MF6 on bare Si₀.₅Ge₀.₅(100), with buckled dimers (p(2×2)), changing the central atom M", "Core levels of the products of the adsorption of SF6 on Si₀.₅Ge₀.₅(100), changing how the surface is ended"], "slab": "The slab was cut from the bulk crystal, with 7 atomic layers and an H-capped back. The lowest 2 layers and their H are held. Here its cell has 28 Si, 28 Ge, 16 H, S and 6 F in all, on 1.22 nm², which makes 0.82 of the added species per nm². The alloy is one random arrangement, with each layer half Ge and every dimer Si–Ge, whereas Ge gathers at a real face.", "definition": "A binding energy is the energy that takes one electron out of that atom's core shell, with the other electrons relaxed and the nuclei held, as in the main line of an X-ray photoelectron spectrum (XPS). It counts from the clean face's vacuum level, with the substrate's own lines held where they are on the clean face, as spectra are aligned in practice. A measured spectrum counts from the sample's Fermi level, and so lies several eV lower, so it's the distances between the lines here, the substrate's included, that compare with one. A shift is this line less the other, so that a positive one is a higher binding energy. Its initial-state part is the change in the depth of the shell's Kohn–Sham level without a hole, and its final-state part is the rest, which is negative where the hole is better screened. Satellites, multiplets and vibrations are left out.", "method": "Plane-wave PAW DFT in VASP 6.6.1, in r²SCAN, HSE06 and PBEsol, all on that one structure, with a cutoff of 450 eV, real-space projectors, Gaussian smearing of 0.05 eV, a shifted 2×2 mesh, and the Coulomb kernel cut off across the vacuum. The PAW files are Si_GW, Ge_d, H, S_GW and F. Each energy is the difference of two self-consistent total energies, with and without the hole (ΔSCF). The hole is spherical and has no spin, and the rest of the core is frozen. The runs have no spin. The electron leaves the slab. Our own classical correction turns the thin slab, with a hole in every cell, into a thick solid with one hole. It treats the hole as a charge in a layered dielectric (after Komsa and Pasquarello, Phys. Rev. Lett. 110, 095505, 2013), whose permittivity is the slab's own answer to a field in r²SCAN. With a hole the bands' fillings are held, with few or no empty bands, so VASP's warnings of too few bands and of their order are expected. The energy is minimised until a step gains under 3 meV, or for at most 16 steps (twice, if those still gain over 30), in PBEsol from the ground state's orbitals, and then in each other functional from the last one's. That aims at the state which grows out of the ground state, though where the hole pulls an empty level down, electrons can drift into it. Ge's 3d shell is in the valence, so a hole in its 3p shell stands in for one in 3d. HSE06 took one point of that mesh, plus r²SCAN's change from there to the whole mesh. Charges are Bader's, from critic2, and count the hole's own. They're only a rough guide to a shift, since a hole makes its atom's basin swell, and the border between two atoms of one element moves easily. So a species' gain of Bader electrons overstates what the hole draws from the slab, most of all where its atom is bonded to the surface. A bond here is a distance within about 0.4 Å of the sum of two covalent radii.", "scale": "The calculation gives only differences, so each functional is made to match one measured line of each element, which no shift depends on: S 2p3/2 at 170.2 eV in H2S gas (as given by Jolly, 1980); F 1s at 694.31 eV in HF gas (as given by Beach, 1985); Si 2p3/2 at 107.1 eV in SiH4 gas (our estimate from the 107.3 eV that Ozaki et al., 2016 give for Si 2p, which we take for the doublet's centre); Ge 3d5/2 at 36.85 eV in GeH4 gas (our estimate from the unresolved doublet's 36.9 eV in Perry and Jolly, 1973, on a later calibration).", "known_errors": "Our lab check was on bare and ended faces of Si, Ge, diamond and SiC, small organic molecules on Si and Ge, and bare III–V faces. r²SCAN missed 31 measured shifts between two lines of one element in one sample by 0.12 eV on average, or 25% of their mean size (HSE06 by 0.12 eV and PBEsol by 0.14 eV), and by 0.6 at most, and had the right sign in 24 of the 25 of 0.2 eV or more. It missed 6 distances between lines of unlike elements by 0.17 eV on average, or 0.06% (HSE06 by 0.16 eV and PBEsol by 0.24 eV), and by 0.3 at most. In a change of those from one species or surface to another it missed by 0.23 eV, or 25% of the changes' mean size. That met our own marks. It had no case like this one, with such a species on this sort of substrate, so these values' errors may be larger. On the molecules by which we chose the PAW files, r²SCAN's shifts differed on average from those of all-electron PySCF, whose whole core relaxes, by 0.29 eV for S (6%; 6 molecules; 0.05 eV in the final-state part alone), 0.03 eV for F (3%; 8 molecules; 0.01 eV in the final-state part alone), 0.18 eV for Si (7%; 6 molecules; 0.11 eV in the final-state part alone) and 0.04 eV for Ge (1%; 5 molecules; 0.10 eV in the final-state part alone). In tests on a few insulators and semiconductors, a line moved by 0.03 eV on average and 0.16 at most with the holes twice as far apart, at the same coverage (21 holes, in PBEsol); by 0.03 eV on average and 0.10 at most with a thicker slab (9 holes, in PBEsol); by 0.01 eV on average and 0.08 at most with a finer k-mesh (15 holes, in PBEsol); by 0.03 eV on average and 0.13 at most with a cutoff of 600 eV and exact projectors (9 holes, in r²SCAN). Between our thin slabs of one compound, the distance of the substrate's own lines from each other varies by up to about 0.4 eV (0.7 in SrTiO₃). No shift of a surface species from a free molecule was checked against measurements, and such a one also has the error of the face's vacuum level. The lines are for this coverage, and include the field of the species in the other cells. In three PBEsol tests outside metals, a quarter of the coverage moved a line by 0.14 to 0.37 eV, or 14 to 27% of the species' change to the vacuum level. A line also depends on its structure: bonds 0.02 Å shorter moved one molecule's Hf 4f by 0.22 eV.", "substrate": {"about": "Its own lines are of a hole on one atom near the clean slab's middle, which is only 4 Å under its outermost atoms, moved by their initial-state shifts to the mean of that element's atoms there.", "binding_energy_eV": {"Si 2p3/2": {"r²SCAN": 104.21, "HSE06": 104.23, "PBEsol": 104.29}, "Ge 3d5/2": {"r²SCAN": 33.92, "HSE06": 33.94, "PBEsol": 33.93}}, "standard_deviation_of_those_atoms'_levels_in_r²SCAN_eV": {"Si": 0.13, "Ge": 0.08}, "electronic_permittivity_in_the_slab's_middle_in_r²SCAN": 13.4, "change_of_the_vacuum_level_from_the_clean_face's_in_r²SCAN_eV": 0.84}, "lines": [{"line": "S 2p3/2", "atom": "S1", "which_is": "S in F3S, bonded to 3 F, and to Ge of the surface", "atoms_like_it_with_itself": 1, "bond_lengths_ang": {"F": [1.6, 1.72, 1.75], "surface Ge": [2.34]}, "height_over_the_clean_face's_outermost_heavy_atom_ang": 1.5, "doubt": "Its energy was slow to settle, probably as electrons drifted into a level that the hole pulls down. So every functional's value may include some or all of that transfer, and a measured line may be split, or lie higher. ", "binding_energy_eV": {"r²SCAN": 171.11, "HSE06": 171.38, "PBEsol": 170.9}, "shifts": [{"from": "free SF6's S bonded to 6 F", "eV": {"r²SCAN": -8.98, "HSE06": -9.01, "PBEsol": -8.67}, "initial-state_part_in_r²SCAN_eV": -5.87, "final-state_part_in_r²SCAN_eV": -3.11}], "in_r²SCAN": {"bader_charge_without_and_with_the_hole_e": [1.45, 1.19], "species'_gain_of_bader_electrons_with_the_hole": 0.59, "correction_for_the_hole's_images_already_included_eV": 2.4}}, {"line": "F 1s", "atom": "F2", "which_is": "F, bonded to Si of the surface", "atoms_like_it_with_itself": 2, "bond_lengths_ang": {"surface Si": [1.6]}, "height_over_the_clean_face's_outermost_heavy_atom_ang": 1.0, "binding_energy_eV": {"r²SCAN": 690.32, "HSE06": 690.17, "PBEsol": 690.23}, "shifts": [{"from": "free SF6's F bonded to S", "eV": {"r²SCAN": -4.56, "HSE06": -4.72, "PBEsol": -4.57}, "initial-state_part_in_r²SCAN_eV": -1.99, "final-state_part_in_r²SCAN_eV": -2.57}], "in_r²SCAN": {"bader_charge_without_and_with_the_hole_e": [-0.85, -0.05], "species'_gain_of_bader_electrons_with_the_hole": 0.15, "correction_for_the_hole's_images_already_included_eV": 2.45}}, {"line": "F 1s", "atom": "F3", "which_is": "F, bonded to Ge of the surface", "atoms_like_it_with_itself": 1, "bond_lengths_ang": {"surface Ge": [1.75]}, "height_over_the_clean_face's_outermost_heavy_atom_ang": 1.2, "binding_energy_eV": {"r²SCAN": 688.92, "HSE06": 688.81, "PBEsol": 688.9}, "shifts": [{"from": "free SF6's F bonded to S", "eV": {"r²SCAN": -5.96, "HSE06": -6.08, "PBEsol": -5.9}, "initial-state_part_in_r²SCAN_eV": -2.94, "final-state_part_in_r²SCAN_eV": -3.02}], "in_r²SCAN": {"bader_charge_without_and_with_the_hole_e": [-0.7, 0.01], "species'_gain_of_bader_electrons_with_the_hole": 0.25, "correction_for_the_hole's_images_already_included_eV": 2.49}}, {"line": "F 1s", "atom": "F4", "which_is": "F in F3S, bonded to S", "atoms_like_it_with_itself": 2, "bond_lengths_ang": {"S": [1.75]}, "height_over_the_clean_face's_outermost_heavy_atom_ang": 0.8, "binding_energy_eV": {"r²SCAN": 689.05, "HSE06": 688.89, "PBEsol": 689.01}, "shifts": [{"from": "free SF6's F bonded to S", "eV": {"r²SCAN": -5.83, "HSE06": -6.0, "PBEsol": -5.78}, "initial-state_part_in_r²SCAN_eV": -2.66, "final-state_part_in_r²SCAN_eV": -3.17}], "in_r²SCAN": {"bader_charge_without_and_with_the_hole_e": [-0.67, 0.01], "species'_gain_of_bader_electrons_with_the_hole": 0.27, "range_of_the_like_atoms'_initial-state_shifts_from_this_one_eV": [0.0, 0.14], "correction_for_the_hole's_images_already_included_eV": 2.51}}, {"line": "F 1s", "atom": "F5", "which_is": "F in F3S, bonded to S", "atoms_like_it_with_itself": 1, "bond_lengths_ang": {"S": [1.6]}, "height_over_the_clean_face's_outermost_heavy_atom_ang": 1.2, "doubt": "Its energy was slow to settle, probably as electrons drifted into a level that the hole pulls down. So every functional's value may include some or all of that transfer, and a measured line may be split, or lie higher. ", "binding_energy_eV": {"r²SCAN": 691.05, "HSE06": 691.03, "PBEsol": 690.91}, "shifts": [{"from": "free SF6's F bonded to S", "eV": {"r²SCAN": -3.83, "HSE06": -3.86, "PBEsol": -3.88}, "initial-state_part_in_r²SCAN_eV": -0.78, "final-state_part_in_r²SCAN_eV": -3.05}], "in_r²SCAN": {"bader_charge_without_and_with_the_hole_e": [-0.66, 0.01], "species'_gain_of_bader_electrons_with_the_hole": 0.42, "correction_for_the_hole's_images_already_included_eV": 2.45}}, {"line": "Si 2p3/2", "atom": "Si6", "which_is": "surface Si bonded to Si and 2 Ge, and to F of the species", "atoms_like_it_with_itself": 1, "bond_lengths_ang": {"Si": [2.36], "Ge": [2.39, 2.46], "species F": [1.6]}, "height_over_the_clean_face's_outermost_heavy_atom_ang": -0.4, "binding_energy_eV": {"r²SCAN": 105.38, "HSE06": 105.43, "PBEsol": 105.34}, "shifts": [{"from": "the substrate's own line", "eV": {"r²SCAN": 1.17, "HSE06": 1.2, "PBEsol": 1.05}, "initial-state_part_in_r²SCAN_eV": 0.77, "final-state_part_in_r²SCAN_eV": 0.4}], "in_r²SCAN": {"bader_charge_without_and_with_the_hole_e": [1.02, 0.22], "correction_for_the_hole's_images_already_included_eV": 2.25}}, {"line": "Ge 3d5/2", "atom": "Ge7", "which_is": "surface Ge bonded to 2 Si and Ge, and to F of the species", "atoms_like_it_with_itself": 1, "bond_lengths_ang": {"Si": [2.41, 2.47], "Ge": [2.44], "species F": [1.75]}, "height_over_the_clean_face's_outermost_heavy_atom_ang": -0.5, "binding_energy_eV": {"r²SCAN": 34.63, "HSE06": 34.69, "PBEsol": 34.57}, "shifts": [{"from": "the substrate's own line", "eV": {"r²SCAN": 0.71, "HSE06": 0.75, "PBEsol": 0.64}, "initial-state_part_in_r²SCAN_eV": 0.39, "final-state_part_in_r²SCAN_eV": 0.32}], "in_r²SCAN": {"bader_charge_without_and_with_the_hole_e": [0.5, 0.1], "correction_for_the_hole's_images_already_included_eV": 2.24}}, {"line": "Si 2p3/2", "atom": "Si8", "which_is": "surface Si bonded to 2 Si and Ge, and to F of the species", "atoms_like_it_with_itself": 1, "bond_lengths_ang": {"Si": [2.36, 2.36], "Ge": [2.47], "species F": [1.6]}, "height_over_the_clean_face's_outermost_heavy_atom_ang": -0.5, "binding_energy_eV": {"r²SCAN": 105.26, "HSE06": 105.3, "PBEsol": 105.23}, "shifts": [{"from": "the substrate's own line", "eV": {"r²SCAN": 1.05, "HSE06": 1.08, "PBEsol": 0.94}, "initial-state_part_in_r²SCAN_eV": 0.61, "final-state_part_in_r²SCAN_eV": 0.44}], "in_r²SCAN": {"bader_charge_without_and_with_the_hole_e": [0.92, -0.03], "correction_for_the_hole's_images_already_included_eV": 2.23}}, {"line": "Ge 3d5/2", "atom": "Ge9", "which_is": "surface Ge bonded to 2 Si and Ge, and to S of the species", "atoms_like_it_with_itself": 1, "bond_lengths_ang": {"Si": [2.39, 2.46], "Ge": [2.44], "species S": [2.34]}, "height_over_the_clean_face's_outermost_heavy_atom_ang": -0.5, "binding_energy_eV": {"r²SCAN": 34.43, "HSE06": 34.53, "PBEsol": 34.38}, "shifts": [{"from": "the substrate's own line", "eV": {"r²SCAN": 0.51, "HSE06": 0.59, "PBEsol": 0.45}, "initial-state_part_in_r²SCAN_eV": 0.36, "final-state_part_in_r²SCAN_eV": 0.15}], "in_r²SCAN": {"bader_charge_without_and_with_the_hole_e": [0.09, -0.37], "correction_for_the_hole's_images_already_included_eV": 2.28}}], "agreement_of_the_functionals": {"shifts_whose_sign_they_agree_on": 9, "shifts_whose_sign_they_disagree_on": 0, "their_mean_span": "0.17 eV, or 5% of the shifts' mean size"}, "clean_face's_top_atoms'_binding_energies_in_r²SCAN_eV": ["Ge bonded to Si and 2 Ge, 0.0 Å deep: 33.40", "Si bonded to 3 Ge, 0.9 Å deep: 104.36", "Ge bonded to 2 Si and Ge, 0.0 Å deep: 33.38", "Ge bonded to 3 Si, 0.1 Å deep: 33.32", "Si bonded to Si and 2 Ge, 0.9 Å deep: 104.31", "Si bonded to 2 Si and Ge, 0.9 Å deep: 104.28", "Ge bonded to Si and 3 Ge, 1.5 Å deep: 33.81", "Si bonded to Si and 3 Ge, 1.6 Å deep: 104.17"], "structure": {"about": "In Å, with z along the outward normal. The atoms with lines are numbered, and the rest of the species and the slab's nearest atoms follow.", "cell_ang": [[11.067, 0.0, 0.0], [0.0, 11.067, 0.0], [0.0, 0.0, 22.0]], "atoms": ["S1 0.00 0.00 0.00", "F2 -2.42 -3.13 -0.46", "F3 0.11 -5.65 -0.31", "F4 -1.60 0.12 -0.70", "F5 0.14 1.57 -0.31", "Si6 2.49 -2.65 -1.92", "Ge7 -0.33 -5.26 -1.96", "Si8 -2.13 -3.57 -1.97", "Ge9 0.70 -0.96 -2.02", "F 2.78 -3.07 -0.41", "F 1.66 0.03 0.44", "Si 1.56 -4.41 -3.19", "Si -3.93 -4.65 -3.05", "Si -1.17 -1.82 -3.23", "Ge 4.34 -1.60 -3.01", "Ge 1.64 1.00 -3.12", "Ge -1.24 -7.23 -3.08", "Si 0.20 -3.13 -4.66", "Ge -2.60 -5.83 -4.64", "Ge 7.00 1.02 -3.08", "Ge 3.01 -0.38 -4.66"]}, "run_times": ["the ground state of a slab in VASP, in PBEsol and then r²SCAN, with its answer to a field (79 atoms): 694 s on 16 vCPUs (AMD EPYC).", "the ground state of a slab in VASP, in PBEsol and then r²SCAN and then HSE06 (79 atoms): 1,181 s on 16 vCPUs (AMD EPYC).", "a core hole of a slab in VASP, in PBEsol and then r²SCAN, 9 runs (79 atoms): 278 to 749 s each on 16 vCPUs (AMD EPYC, Intel Xeon).", "a core hole of a slab in VASP, in PBEsol and then r²SCAN and then HSE06, 9 runs (79 atoms): 647 to 1,155 s each on 16 vCPUs (AMD EPYC)."]}